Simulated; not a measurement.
{"formula": "Ba4PtSBr2", "space_group": "P2/m", "property": "Bader charges", "method": {"name": "r²SCAN+rVV10, with Bader's analysis of the density", "program": "our DFT code", "known_error": "In our tests on over 100 crystals, our DFT code's and VASP's mean charges of an element differed by 0.01 e in the median, and by about 0.3 e at most, in perchlorates, where our DFT code's match a calculation with all the electrons."}, "notes": ["Sites are numbered by element in the order of the structure's list, and are given only where an element's atoms differ by 0.05 e or more.", "A Bader charge is not an oxidation state: in a salt it's usually smaller, and in an alloy it also counts how the atoms share the space.", "Our own script averages the atoms' charges, and gives any maximum of the density on a bond between two like atoms of a non-metal or metalloid to those atoms.", "Electrons between the atoms, as in an electride, count as an atom's unless the density has a maximum there.", "The values leave out spin–orbit coupling."], "caution": "The crystal's structure or ground state is in some doubt; see the notes after the results.", "values": {"mean_charges_e": {"Ba": 1.3, "Pt": -1.95, "S": -1.5, "Br": -0.88}, "charges_of_unlike_sites_e": {"Ba1": 1.35, "Ba2": 1.25}, "mean_basin_volumes_Å3": {"Ba": 29.6, "Pt": 44.0, "S": 36.9, "Br": 42.2}}, "structure": {"cell": {"a": 8.07, "b": 4.475, "c": 8.29, "beta": 108.5}, "sites": [["Ba", "2m", 0.2592, 0, 0.7793], ["Ba", "2n", 0.2276, 0.5, 0.2111], ["Pt", "1a", 0, 0, 0], ["S", "1e", 0.5, 0.5, 0], ["Br", "1f", 0, 0.5, 0.5], ["Br", "1g", 0.5, 0, 0.5]], "relaxed_in": "r²SCAN+rVV10", "starting_structure": "a calculated one from the Alexandria database"}, "ground_state": {"method": "r²SCAN+rVV10", "program": "our DFT code", "energy_above_hull_meV_per_atom": 31, "magnetic_order": "ferromagnetic", "kind_of_order_is_decided_in_this_method": false}, "notes_on_the_results": {"notes": ["The remaining notes are on the crystal's structure and ground state.", "The magnetic order is undecided, since the lowest states are too close to rank with confidence. DFT often gives a metal weak moments that the real one lacks, so this one's may not be real."]}, "run_times": {"this_property": ["Our DFT code, r²SCAN+rVV10 single point with Bader charges (8 atoms, 324 k-points, spin-polarised): 67 s on 16 vCPUs (Intel Xeon)."]}}